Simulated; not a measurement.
{"formula": "TiTa5Ru6", "space_group": "Immm", "property": "Mössbauer parameters", "of": {"nucleus": "99Ru"}, "method": {"name": "r²SCAN", "program": "dft", "known_error": "In our tests its isomer shifts missed 11 measured ones by 0.06 mm/s on average, of a range of 1.9."}, "notes": ["The parameters are for atoms at rest. Velocities are for the γ ray of 89.4 keV. The coupling is eQVzz, for the excited level's tabulated quadrupole moment Q of +231 mb (Stone, IAEA, INDC(NDS)-0833, 2021). A site's number counts its element's sites in the structure's order.", "The isomer shift is against Ru metal, from the density at the nucleus by a straight line that is fitted to the measured shifts of 11 sites. Four of those are complex ions, which we calculated in salts of our own choice. We haven't compared this nucleus's calculated couplings with measured ones.", "Spin–orbit coupling is left out, which can move the gradients at and beside Ta. In our tests it moved some heavy elements' by next to nothing, and Bi's in Bi₂Se₃ by over half."], "values": {"sites": {"Ru1": {"isomer_shift_mm_per_s": 0.03, "quadrupole_coupling_mm_per_s": -0.38, "Vzz_1e21_V_per_m2": -4.96, "asymmetry": 0.2, "Vzz_axis": "along b"}, "Ru2": {"isomer_shift_mm_per_s": 0.0, "quadrupole_coupling_mm_per_s": 0.4, "Vzz_1e21_V_per_m2": 5.21, "asymmetry": 0.16, "Vzz_axis": "at 32° to its shortest bond (to Ti)"}}, "mean_isomer_shift_mm_per_s": 0.01}, "structure": {"cell": {"a": 4.322, "b": 6.719, "c": 12.794}, "sites": [["Ti", "2a", 0, 0, 0], ["Ta", "2d", 0.5, 0, 0.5], ["Ta", "4i", 0, 0, 0.3514], ["Ta", "4j", 0.5, 0, 0.1764], ["Ru", "4h", 0, 0.28, 0.5], ["Ru", "8l", 0, 0.232, 0.1671]], "relaxed_in": "r²SCAN", "starting_structure": "a calculated one from the Alexandria database"}, "ground_state": {"method": "r²SCAN", "program": "dft", "energy_above_hull_meV_per_atom": 34, "magnetic_order": "none"}, "notes_on_the_results": {"notes": ["By Löwdin's projections, Ru1's d orbitals hold 7.35 electrons, and dxy + dx²−y² − (dxz + dyz)/2 − dz² is −0.06, with z along the axis of Vzz; Ru2's d orbitals hold 7.36 electrons, and dxy + dx²−y² − (dxz + dyz)/2 − dz² is −0.01, with z along the axis of Vzz. These counts move charge from anions to cations, so they compare only between sites with like neighbours, and to about 0.03 electron. A positive imbalance makes Vzz more positive, but uneven p orbitals, which aren't counted, often outweigh it."]}, "run_times": {"this_property": ["r²SCAN single point with electric field gradients (12 atoms, 1,080 k-points): 14 s on 16 vCPUs (AMD EPYC).", "r²SCAN single point with electric field gradients (12 atoms, 480 k-points): 44 s on 4 vCPUs (Intel Xeon).", "r²SCAN single point (12 atoms, 480 k-points): 68 s on 4 vCPUs (Intel Xeon).", "Together these used 11 vCPU-minutes."]}}